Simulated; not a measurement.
{"material": "amorphous Hf₅₅Si₄₅ oxide", "family": "amorphous high-κ oxides", "design": {"base": "Hf", "second": "Si", "second_percent": 45, "third": null, "third_percent": 0, "fourth": null, "fourth_percent": 0, "nitrogen": 0}, "nominal_atomic_percent": {"Hf": 18.33, "O": 66.67, "Si": 15.0}, "method": "One cell of this glass, which learned potentials quenched from the melt and DFT then relaxed. One cell's values scatter about the glass's. Springs kept the hot anions from pairing. So fast a quench leaves more disorder than a real glass has, and the composition may really crystallise or unmix. VASP then calculated the cells in r²SCAN+rVV10 at one k-point, without spin. A cell counts as relaxed if no force is over 0.15 eV/Å. A learned potential proposes how the ions follow a strain or a field, and directions in which it slides are pinned. That can leave one cell's modulus a fifth too high. The moduli are Voigt's averages, an upper bound. Neighbours are counted within 1.32 times the cation's usual distance to its three nearest anions, and their means are over the cations. The mean bond length averages each kind of bond's median. The formation energy is from the elements' crystals and molecules, whose runs had their own cutoff and k-meshes, with no correction. The electrons' responses are plain r²SCAN's. The spectrum is of independent electrons on a finer mesh, with the empty bands raised by HSE06's shift. Tauc's line is fitted where α is 30,000 to 200,000 per cm, and no gap is given where it ends well below the cells' lowest transitions. The index is at 633 nm, from ε∞ in a finite field, with that spectrum's dispersion.", "check_against_measurements": {"summary": "Against measurements on dense films and bulk glasses of oxides and oxynitrides, this method's mean error, and its root-mean-square error in a change, were: density 1% low and 5% (45 cases); Young's modulus 18% low and 21% (29 cases); index 1% high and 3% (34 cases); dielectric constant κ 3% low and 37% (76 cases); Tauc gap 13% low and 23% (31 cases, and 1 with no value). Over amorphous materials of all sorts, they were 1% high and 2% for 50 bond lengths, and 1% high and 13% for 53 coordination numbers. No formation energy or thermal conductivity was compared.", "properties": {"density": {"bar": "met", "least_change_taken_as_resolved": "12%"}, "Young's modulus": {"bar": "missed, with an error in a change of 21% (23% among films), against a bar of 11% and 64% for predicting no change", "least_change_taken_as_resolved": "26%"}, "refractive index": {"bar": "missed, with an error in a change of 4.1% among films, against a bar of 3.5% and 19% for predicting no change", "least_change_taken_as_resolved": "7%"}, "dielectric constant κ": {"bar": "missed, with an error in a change of 37% (45% among films), against a bar of 15% and 90% for predicting no change", "least_change_taken_as_resolved": "57%"}, "Tauc gap": {"bar": "missed, with an error in a change of 23%, against a bar of 9% and 39% for predicting no change", "least_change_taken_as_resolved": "26%"}, "mean bond length": {"bar": "missed, with an error in a change of 2.7% among films, against a bar of 2% and 22% for predicting no change", "least_change_taken_as_resolved": "4%"}, "mean coordination number": {"bar": "missed, with an error in a change of 13% (15% among films), against a bar of 10% and 69% for predicting no change", "least_change_taken_as_resolved": "17%"}}}, "atoms_in_the_cell": {"Hf": 18, "O": 66, "Si": 15}, "density_g_per_cm3": 6.172, "youngs_modulus_gpa": 89.538, "mean_coordination": 5.061, "mean_bond_length_angstrom": 1.933, "formation_energy_ev_per_atom": -3.353, "static_dielectric_constant": 9.949, "refractive_index": 1.825, "tauc_gap_ev": 5.986, "bulk_modulus_gpa": 62.282, "shear_modulus_gpa": 35.52, "electronic_dielectric_constant": 3.259, "hse06_gap_between_levels_at_gamma_ev": 5.766, "failures": [], "structure_from_the_learned_potential": {"cubic_cell_side_angstrom": 10.837, "positions_angstrom": {"Hf": [[6.172, 3.208, 1.393], [6.115, 6.154, 0.803], [0.42, 2.41, 1.839], [8.353, 0.06, 1.061], [2.105, 10.716, 0.87], [7.126, 5.241, 3.795], [8.947, 0.692, 7.236], [6.315, 9.116, 10.06], [1.214, 1.751, 8.858], [9.639, 9.529, 4.708], [6.485, 9.398, 5.712], [0.917, 2.033, 5.267], [0.222, 4.595, 8.206], [9.035, 3.626, 10.633], [3.509, 10.372, 4.131], [8.55, 1.835, 4.148], [3.042, 3.893, 0.14], [9.38, 7.255, 9.678]], "O": [[5.47, 9.28, 3.834], [2.069, 0.48, 5.059], [9.657, 9.45, 1.076], [6.819, 9.385, 1.484], [5.859, 5.998, 7.94], [2.125, 3.837, 1.997], [1.628, 8.827, 7.566], [4.847, 7.469, 10.657], [7.552, 4.738, 0.745], [1.657, 1.938, 0.161], [10.667, 8.553, 3.364], [2.994, 8.464, 4.446], [4.173, 6.634, 6.039], [10.346, 6.96, 1.255], [8.845, 0.222, 3.093], [6.744, 7.423, 5.888], [6.928, 0.792, 5.057], [6.454, 1.083, 1.667], [7.217, 1.151, 8.14], [10.598, 0.532, 8.173], [4.386, 2.174, 0.874], [7.579, 3.743, 8.245], [3.103, 5.839, 3.795], [10.051, 0.615, 5.385], [7.472, 7.369, 10.594], [10.416, 8.341, 6.048], [4.56, 1.339, 3.917], [2.725, 5.887, 0.238], [2.546, 8.385, 9.995], [9.78, 5.322, 9.762], [8.293, 9.828, 6.448], [8.896, 5.742, 3.18], [7.833, 8.85, 4.041], [5.166, 2.391, 6.319], [7.874, 10.241, 10.062], [9.583, 4.796, 6.89], [3.82, 4.307, 7.249], [10.244, 4.284, 1.352], [5.007, 4.539, 0.12], [7.481, 3.239, 3.153], [10.284, 2.929, 9.251], [10.427, 2.608, 3.718], [8.313, 7.15, 8.054], [0.759, 2.898, 7.049], [7.232, 2.505, 10.441], [7.216, 4.617, 5.657], [10.731, 8.693, 9.589], [5.02, 10.605, 10.563], [0.314, 6.633, 8.07], [8.648, 2.503, 6.173], [4.771, 10.59, 5.884], [3.836, 10.633, 1.956], [1.624, 6.687, 5.856], [5.145, 2.72, 8.868], [6.482, 7.07, 2.653], [1.994, 3.527, 4.523], [1.179, 0.686, 2.392], [1.717, 10.648, 9.655], [6.167, 8.685, 8.023], [9.535, 1.831, 0.879], [1.376, 8.984, 1.34], [2.978, 1.748, 7.84], [3.408, 6.454, 8.596], [0.637, 5.533, 3.257], [5.612, 4.797, 2.531], [1.91, 3.871, 9.329]], "Si": [[1.374, 9.125, 9.134], [2.97, 6.96, 4.984], [4.174, 2.756, 7.553], [4.986, 0.64, 1.086], [2.017, 4.697, 3.432], [6.659, 8.674, 2.915], [5.368, 1.205, 5.278], [6.82, 7.233, 7.493], [10.217, 5.649, 2.273], [10.744, 8.51, 1.778], [4.317, 5.825, 7.432], [0.751, 7.629, 6.852], [8.232, 3.99, 6.745], [3.347, 7.008, 10.112], [6.736, 2.472, 8.877]]}}, "structure_relaxed_by_dft": {"cubic_cell_side_angstrom": 10.806, "positions_angstrom": {"Hf": [[6.157, 3.204, 1.431], [6.107, 6.137, 0.81], [0.418, 2.394, 1.828], [8.329, 0.071, 1.051], [2.117, 10.674, 0.848], [7.086, 5.27, 3.829], [8.908, 0.679, 7.227], [6.3, 9.084, 10.007], [1.212, 1.748, 8.827], [9.609, 9.508, 4.69], [6.46, 9.362, 5.708], [0.906, 2.023, 5.273], [0.239, 4.591, 8.2], [8.993, 3.611, 10.584], [3.491, 10.342, 4.113], [8.528, 1.841, 4.142], [3.044, 3.865, 0.146], [9.369, 7.241, 9.659]], "O": [[5.432, 9.246, 3.827], [2.055, 0.48, 5.047], [9.626, 9.421, 1.063], [6.786, 9.361, 1.464], [5.854, 5.955, 7.897], [2.119, 3.816, 1.999], [1.639, 8.806, 7.522], [4.839, 7.452, 10.631], [7.534, 4.72, 0.752], [1.658, 1.939, 0.159], [10.633, 8.518, 3.353], [2.951, 8.446, 4.422], [4.173, 6.658, 6.016], [10.301, 6.932, 1.242], [8.828, 0.226, 3.08], [6.761, 7.358, 5.822], [6.922, 0.773, 5.056], [6.44, 1.072, 1.681], [7.161, 1.158, 8.109], [10.574, 0.522, 8.143], [4.367, 2.161, 0.885], [7.584, 3.732, 8.267], [3.101, 5.824, 3.778], [10.011, 0.619, 5.378], [7.455, 7.36, 10.554], [10.377, 8.305, 6.028], [4.559, 1.343, 3.898], [2.715, 5.863, 0.242], [2.539, 8.374, 9.965], [9.757, 5.308, 9.745], [8.27, 9.785, 6.433], [8.858, 5.725, 3.181], [7.804, 8.853, 4.023], [5.166, 2.392, 6.303], [7.861, 10.212, 10.007], [9.566, 4.796, 6.881], [3.786, 4.313, 7.181], [10.205, 4.26, 1.346], [5.002, 4.525, 0.147], [7.46, 3.245, 3.165], [10.269, 2.915, 9.227], [10.406, 2.596, 3.704], [8.307, 7.102, 8.028], [0.752, 2.905, 7.04], [7.183, 2.483, 10.431], [7.178, 4.594, 5.679], [10.698, 8.703, 9.552], [5.003, 10.576, 10.524], [0.318, 6.631, 8.076], [8.629, 2.495, 6.172], [4.75, 10.563, 5.872], [3.831, 10.584, 1.957], [1.62, 6.641, 5.851], [5.101, 2.758, 8.847], [6.474, 7.058, 2.65], [1.992, 3.513, 4.529], [1.169, 0.657, 2.372], [1.733, 10.633, 9.609], [6.16, 8.633, 7.955], [9.502, 1.824, 0.864], [1.38, 8.946, 1.326], [2.96, 1.743, 7.781], [3.408, 6.444, 8.571], [0.633, 5.516, 3.252], [5.592, 4.803, 2.552], [1.93, 3.858, 9.291]], "Si": [[1.377, 9.114, 9.088], [2.953, 6.943, 4.965], [4.147, 2.769, 7.512], [4.976, 0.631, 1.089], [2.013, 4.677, 3.43], [6.628, 8.662, 2.903], [5.36, 1.203, 5.264], [6.828, 7.175, 7.434], [10.177, 5.622, 2.27], [10.713, 8.48, 1.766], [4.305, 5.819, 7.396], [0.747, 7.603, 6.832], [8.216, 3.982, 6.748], [3.337, 6.992, 10.092], [6.688, 2.473, 8.868]]}}, "run_times": ["melt and quench on the learned potential PET-MAD-S 1.6 (with VASP's single points, to correct its pressure), 6 runs (99 to 102 atoms): 4,412 to 6,954 s each on 4 vCPUs (AMD EPYC, Intel Xeon).", "r²SCAN+rVV10 relaxation in VASP, 6 runs (99 to 102 atoms): 253 to 1,732 s each on 16 vCPUs (AMD EPYC, Intel Xeon).", "r²SCAN response to a field in VASP, 4 runs (99 to 102 atoms): 686 to 1,959 s each on 16 vCPUs (AMD EPYC, Intel Xeon).", "r²SCAN+rVV10 force constants in VASP, 4 runs (99 to 102 atoms): 441 to 911 s each on 16 vCPUs (AMD EPYC, Intel Xeon).", "r²SCAN+rVV10 elastic constants in VASP, 6 runs (99 to 102 atoms): 911 to 1,372 s each on 16 vCPUs (AMD EPYC, Intel Xeon).", "HSE06 levels in VASP, 4 runs (99 to 102 atoms): 198 to 270 s each on 16 vCPUs (AMD EPYC, Intel Xeon).", "r²SCAN optical spectrum in VASP, 4 runs (99 to 102 atoms): 440 to 995 s each on 16 vCPUs (AMD EPYC)."]}